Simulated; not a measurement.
{"formula": "CuAlSeS", "space_group": "I2_12_12_1", "property": "band gap", "method": {"name": "HSE06, without phonons or spin–orbit coupling, but for the values that name the coupling", "program": "dft", "known_error": "In our tests on 80 compounds of Cu or Ag, HSE06 missed the measured gap by 0.35 eV on average, and was usually too narrow."}, "structure": {"cell": {"a": 5.446, "b": 5.435, "c": 10.767}, "sites": [["Cu", "4c", 0, 0.25, 0.1395], ["Al", "4c", 0, 0.25, 0.6297], ["Se", "4b", 0.25, 0.4978, 0], ["S", "4a", 0.2614, 0, 0.25]], "relaxed_in": "r²SCAN", "starting_structure": "a calculated one from the Materials Project"}, "values": {"band_gap_eV": 2.63, "gap_type": "direct", "valence_top_at": "Γ", "conduction_bottom_at": "Γ", "least_direct_gap_eV": 2.63, "band_gap_with_spin_orbit_eV": 2.62}, "ground_state": {"method": "r²SCAN", "program": "dft", "energy_above_hull_meV_per_atom": 9, "band_gap_eV": 1.82, "magnetic_order": "none"}, "notes_on_the_results": {"notes": ["The gap with spin–orbit coupling is HSE06's, less the 0.01 eV that the coupling takes from the gap in r²SCAN on this structure."]}, "run_times": {"this_property": ["HSE06 single point with band energies (8 atoms, 75 k-points, bands at 3 k-points): 62 s on 16 vCPUs (AMD EPYC).", "r²SCAN+SOC single point with band energies (8 atoms, 72 k-points, with a search for the band edges): 33 s on 16 vCPUs (AMD EPYC).", "Together these used 25 vCPU-minutes.", "Of these, the runs added for a study of the band edges with spin–orbit coupling used 8.8 vCPU-minutes."]}}